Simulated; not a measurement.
{"formula": "La3CuN", "space_group": "P4/mbm", "property": "Bader charges", "method": {"name": "r²SCAN+rVV10, with Bader's analysis of the density", "program": "our DFT code", "known_error": "In our tests on over 100 crystals, our DFT code's and VASP's mean charges of an element differed by 0.01 e in the median, and by about 0.3 e at most, in perchlorates, where our DFT code's match a calculation with all the electrons."}, "notes": ["Sites are numbered by element in the order of the structure's list, and are given only where an element's atoms differ by 0.05 e or more.", "A Bader charge is not an oxidation state: in a salt it's usually smaller, and in an alloy it also counts how the atoms share the space.", "Our own script averages the atoms' charges, and gives any maximum of the density on a bond between two like atoms of a non-metal or metalloid to those atoms.", "Electrons between the atoms, as in an electride, count as an atom's unless the density has a maximum there."], "caution": "The crystal's structure or ground state is in some doubt; see the notes after the results.", "values": {"mean_charges_e": {"La": 1.16, "Cu": -1.65, "N": -1.83}, "charges_of_unlike_sites_e": {"La1": 1.31, "La2": 1.09}, "mean_basin_volumes_Å3": {"La": 25.4, "Cu": 32.4, "N": 14.7}}, "structure": {"cell": {"a": 6.954, "c": 5.097}, "sites": [["La", "2a", 0, 0, 0], ["La", "4h", 0.1823, 0.6823, 0.5], ["Cu", "2d", 0, 0.5, 0], ["N", "2b", 0, 0, 0.5]], "relaxed_in": "r²SCAN+rVV10", "starting_structure": "a calculated one from the Alexandria database"}, "ground_state": {"method": "r²SCAN+rVV10", "program": "our DFT code", "energy_above_hull_meV_per_atom": 75, "magnetic_order": "none"}, "notes_on_the_results": {"notes": ["The remaining notes are on the crystal's structure and ground state.", "The crystal lies 75 meV per atom above another structure of this formula, one built by analogy with a form of La₃ZnN, in space group Pnma."]}, "run_times": {"this_property": ["Our DFT code, r²SCAN+rVV10 single point with Bader charges (10 atoms, 350 k-points): 39 s on 4 vCPUs (Intel Xeon)."]}}